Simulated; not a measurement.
{"fragment": "SiH3N(CH3)2", "formula": "SiC2H9N", "face": "Mo(321)", "about": "Part of a network of reactions for the thermal atomic layer deposition of Mo on itself. The slab was cut from the crystal at rev-vdW-DF2's lattice (a = 3.149 Å), and is 8.2 Å thick, with its lowest 45% of atoms held. It has narrow (110) terraces, between close-packed steps. In rev-vdW-DF2's tests of this slab with Cl, CO and an adatom, a finer k-mesh than the energies' moved an energy of adsorption by up to 0.02 eV (0.9%), a wider cell (where the site was the same) by 0.010 eV (0.5%), and more held layers by 0.007 eV (0.4%), where the percentages are of those energies' mean size.", "method": "Plane-wave PAW DFT. rev-vdW-DF2 made the structures and vibrations, from starts that learned potentials proposed, and r²SCAN+rVV10, optB88-vdW and RPBE are single points on those structures. optB88-vdW is close kin to rev-vdW-DF2, so their agreement shows little, and RPBE has no dispersion, so it binds large fragments too weakly. A star marks what is adsorbed. Each fragment is alone in its cell on a clean face, where a film that grows is crowded and rough. Energies are electronic, with no zero-point energy unless they say so. The slab is Mo66, with its lowest 30 atoms held, in a cell of 1.11 nm² by 25 Å, with a dipole correction. Its k-mesh is 2×2 shifted for structures and 3×3 for energies, which are extrapolated from a Gaussian smearing of 0.2 eV. Each energy had a search for lower electronic states. rev-vdW-DF2's also tested for a magnet, and the other methods have spin only where it found one. Free molecules and solids were relaxed in rev-vdW-DF2 too, in cells and meshes of their own, and each method has one cutoff for them and the slab. Atoms count as bonded within 1.22 times the sum of their covalent radii plus 0.1 Å, and hollows of different stacking aren't told apart. Wavenumbers are with the slab held still, so by the reduced mass the stretch of a bond to one of its atoms is too low, by up to about half where that atom is much the lighter.", "search": "The learned potential PET-MAD relaxed 112 starts, which were made by bringing the free molecule down onto the face, and as that could put its centre on the slab, 48 more that were docked. It then tried 64 changes to the lowest. Another learned potential relaxed 144 more starts. DFT relaxed 5 of the proposed structures.", "known_errors": ["Against 9 binding energies of H, O and small molecules on Ru, Rh and Ir, derived from measurements, the mean absolute error was 0.33 eV (29% of the mean size) in rev-vdW-DF2, 0.49 (43%) in r²SCAN+rVV10, 0.33 (29%) in optB88-vdW and 0.29 (25%) in RPBE. In rev-vdW-DF2, all of them were too strong. RPBE's error is mostly that of NH₃ and two alkanes, which it binds too weakly or not at all. In rev-vdW-DF2, 7 differences between them of over 0.2 eV (0.61 on average) were 25% off, and 100% had the right sign. So rev-vdW-DF2 missed our pass mark (0.2 eV and 25%, with differences under 50% off and 85% right in sign). Trends between faces are barely tested. No measured case had a halogen, a precursor or a large ligand, or was on Mo or a compound.", "A random 75 early fragments were searched again, about three times as hard and from another seed. In rev-vdW-DF2 that found a state over 0.1 eV lower (3% of a mean formation energy) in 6 of them, by at most 0.8 eV. The larger ones among them had had about 50 to 65 starts on PET-MAD, where later ones have 112."], "first_starts_that_became_something_else_on_PET-MAD": {"SiH2N(CH3)2* + H*": 47, "SiHN(CH3)2* + 2 H*": 17, "SiN(CH3)2* + 3 H*": 11}, "adsorption_energy_eV": {"reaction": "SiH3N(CH3)2(g) → SiH3N(CH3)2*", "rev-vdW-DF2": -2.99, "r²SCAN+rVV10": -3.34, "optB88-vdW": -2.79, "RPBE": -1.71, "range": "1.63 eV, 60% of their mean size (0.55 eV without RPBE)", "signs": "agree"}, "formation_energy_eV": {"reaction": "2 CH4(g) + NH3(g) + SiH4(g) → SiH3N(CH3)2* + 3 H2(g)", "rev-vdW-DF2": -1.36, "r²SCAN+rVV10": -1.48, "optB88-vdW": -1.21, "RPBE": 0.42, "range": "1.90 eV, 170% of their mean size (0.27 eV without RPBE)", "signs": "differ, but only by RPBE's"}, "desorption": {"about": "Whole, by detailed balance with an ideal gas, assuming that every collision sticks with no barrier, on 15 sites a nm². It may react sooner. The adsorbate's atoms vibrate harmonically on a rigid slab, with imaginary modes and those under 50 cm⁻¹ raised to that, which understates the entropy of what is loosely bound.", "°C": [200, 300, 400], "rev-vdW-DF2_zero_point_change_on_adsorbing_eV": -0.04, "free_energy_of_adsorption_at_10_Pa_eV": {"rev-vdW-DF2": [-1.59, -1.29, -0.99], "r²SCAN+rVV10": [-1.94, -1.64, -1.35], "optB88-vdW": [-1.39, -1.09, -0.8], "RPBE": [-0.31, -0.01, 0.28]}, "log10_rate_constant_per_s": {"rev-vdW-DF2": [-13.0, -7.4, -3.5], "r²SCAN+rVV10": [-16.7, -10.5, -6.2], "optB88-vdW": [-10.9, -5.7, -2.1], "RPBE": [0.6, 3.8, 6.0], "range": [17.3, 14.3, 12.2], "range_without_RPBE": [5.8, 4.8, 4.1]}}, "in_rev-vdW-DF2": {"bonded": "N to 1 Mo; Si to 5 Mo; H to 1 Mo (×3)", "bonds_to_the_slab_Å": {"N5–Mo(s)": [2.33], "Si10–Mo(s)": [2.48, 2.78, 2.8, 2.82, 2.85], "H11–Mo(s)": [1.84], "H12–Mo(s)": [1.96], "H13–Mo(s)": [1.89]}, "own_bonds_Å": {"C1–N5": 1.48, "N5–C6": 1.48, "N5–Si10": 1.9, "Si10–H11": 1.77, "Si10–H12": 1.66, "Si10–H13": 1.69}, "bader_charge_e": -0.79, "bader_charges_e": {"C1": 0.29, "N5": -1.32, "C6": 0.3, "Si10": 1.54}, "work_function_eV": {"clean": 4.45, "with_it": 3.92}, "d_band_centre_of_the_bonded_atoms_when_clean_eV": -0.19, "largest_move_of_a_slab_atom_Å": 0.13, "wavenumbers_cm-1": "90 106 142 169 199 203 245 302 349 376 393 505 560 739 792 877 904 951 1011 1070 1102 1124 1170 1195 1299 1349 1377 1402 1413 1424 1434 1444 1457 2886 2900 2941 2967 2998 3016", "poses_and_their_eV_above_it_on_the_structures_mesh": [["N to 1 Mo; Si to 5 Mo; H to 1 Mo (×3)", 0.0], ["N to 1 Mo; Si to 5 Mo; H to 1 Mo (×3)", 0.12], ["N to 1 Mo; Si to 4 Mo; H to 1 Mo (×2)", 0.33]], "structure_Å": "C1 0.00 0.00 2.44; H2 -1.04 -0.11 2.80; H3 0.62 0.38 3.27; H4 0.01 0.73 1.62; N5 0.50 -1.31 1.97; C6 0.42 -2.26 3.11; H7 0.80 -3.25 2.82; H8 1.02 -1.88 3.96; H9 -0.62 -2.36 3.44; Si10 2.02 -1.36 0.83; H11 2.06 0.40 1.08; H12 3.65 -1.27 1.15; H13 2.22 -2.94 1.38; Mo(s) -0.58 -2.15 0.09; Mo(s) 1.37 -1.41 -1.56; Mo(s) 4.32 -0.90 -0.65; Mo(s) 2.33 1.00 -0.64; Mo(s) 1.48 -4.03 0.02"}, "doubts": ["Some of these results are doubtful; see the notes after them."], "notes_on_the_results": {"doubts": ["In DFT 1 of its 5 starts didn't stay whole, and the lowest of those became SiH2N(CH3)2* + H*, so this minimum may be a high and short-lived one, whose energy is no guide to how strongly the face binds it."]}, "run_times": ["a search for a fragment's poses with the learned potential PET-MAD (79 atoms): 680 s on 16 vCPUs (Intel Xeon).", "relaxations with a learned potential, and not DFT (79 atoms): 18 s on one shared H100.", "rev-vdW-DF2 relaxation of a slab, 6 runs (66 to 79 atoms): 29 to 210 s each on 16 vCPUs (AMD EPYC, Intel Xeon).", "rev-vdW-DF2 single point on a slab, with a search for lower electronic states, 3 runs (66 to 79 atoms): 16 to 1,121 s each on 16 vCPUs (AMD EPYC, Intel Xeon).", "r²SCAN+rVV10 single point on a slab, with a search for lower electronic states, 2 runs (66 to 79 atoms): 117 to 320 s each on 16 vCPUs (AMD EPYC, Intel Xeon).", "optB88-vdW single point on a slab, with a search for lower electronic states, 2 runs (66 to 79 atoms): 36 to 164 s each on 16 vCPUs (AMD EPYC, Intel Xeon).", "RPBE single point on a slab, with a search for lower electronic states, 2 runs (66 to 79 atoms): 34 to 43 s each on 16 vCPUs (AMD EPYC).", "rev-vdW-DF2 force constants of an adsorbate by finite differences in the DFT code, 3 runs (79 atoms): 439 to 1,293 s each on 16 vCPUs (AMD EPYC, Intel Xeon)."]}